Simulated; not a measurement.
{"reaction": "Ag(acac) + H2O → Ag(OH) + Hacac", "what": "Exchange of acac in (acetylacetonato)silver with H2O, in the gas", "ligands": {"acac": "acetylacetonato", "OH": "hydroxo"}, "about": "Each species is calculated as one uncharged molecule in vacuum, in its lowest form found, whatever its form in a real solid, liquid or vapour. Molecules are chosen to fill series, and some have never been made.", "series": ["Exchange of acac in M(acac) with H2O, in the gas", "Exchange of X in AgX with H2O, in the gas"], "method": {"program": "The DFT code, in Gaussian basis sets, with all electrons and scalar relativity (X2C).", "structures": "Shapes, conformers and spins were searched with the learned potential OrbMol-v2. The lowest few of each spin were then relaxed in PBE0-D3(BJ), which also gave the harmonic vibrations. That used x2c-TZVPPall on C and H, and the energies' basis on other atoms.", "energies": "Single points on those structures, each with a search for lower electronic states, in x2c-TZVPPall (quadruple zeta from K on) with added diffuse functions, and with no counterpoise correction. Open shells are unrestricted, and so is a singlet where that lowers it. Each species has the spin that is lowest in ωB97M-V, which is the main method. ωB97M(2) is a double hybrid. Its second-order term can fail badly for a partly filled d shell, above all in the first row.", "CCSD(T)": "On restricted Hartree–Fock orbitals, in x2c-TZVPPall, plus MP2's change on going to x2c-QZVPPall with added diffuse functions. Hf to Hg instead have cc-pwCVTZ-PP and cc-pwCVQZ-PP, with core potentials. The valence is correlated, with any shells just under it, and the rest is frozen. It isn't extrapolated to a complete basis.", "thermal_terms": "An ideal gas at 1 bar, of rigid rotors with PBE0-D3(BJ)'s unscaled harmonic vibrations. The entropy of modes under about 100 cm⁻¹ is damped by Grimme's formula. Only one conformer counts, so entropies and free energies of floppy molecules are rough. All the methods share these terms, and the spin–orbit shift.", "charges_and_bond_orders": "Intrinsic charges and spin populations come from the DFT code's own form of intrinsic atomic orbitals, and bond orders are Wiberg–Mayer indices in similar orbitals.", "spin_orbit_coupling": "Its shift is that of self-consistent two-component PBE0, in a triple-zeta basis with spin–orbit core potentials on heavy atoms. A light degenerate radical has its first-order lowering instead, and a free F, Cl or Br atom has its hydride's shift plus that lowering (an atom's from the DFT code's built-in PBE atom)."}, "check_against_measurements": "This reaction counts as unchecked, as the check had too few cases like it. On 30 measured exchange enthalpies (nearly all the mean, per ligand, of replacing all of a centre's halides, methyls or hydrides with HF or water), ωB97M-V is off by a mean of 5 kJ/mol (11%), and passes the marks that were set beforehand.", "check_of_the_search": "Of 139 random reactions that were searched again, with 2.5 times the effort and other random starts, 0 of 263 species and 2 of 32 saddles came out over 4 kJ/mol lower. The largest fall in a barrier was 41 kJ/mol (13%). The reaction enthalpies moved by a mean of 0.1 kJ/mol (0.04%). That leaves out 1 whose repeat hadn't ended.", "products_less_reactants": {"enthalpy_at_298_K_kJ_per_mol": {"ωB97M-V": 92.9, "PBE0-D3(BJ)": 83.9, "r²SCAN-D4": 81.8, "ωB97M(2)": 92.9, "CCSD(T)": 93.7}, "agreement": "The 5 values agree on its sign. They span 12 kJ/mol, or 13% of ωB97M-V's.", "its_parts_kJ_per_mol": {"ωB97M-V electronic energy": 92.9, "spin–orbit shift": 0.2, "PBE0-D3(BJ) zero-point energy": 3.9, "heating to 298 K": -4.0}, "PBE0-D3(BJ)_entropy_at_298_K_J_per_mol_K": 27, "ωB97M-V_Gibbs_energy_at_1_bar_kJ_per_mol": {"298 K": 85, "500 K": 79, "700 K": 72}, "D3(BJ)_dispersion's_part_of_PBE0's_value_kJ_per_mol": 5.0}, "barrier": {"path": "One step, in the reactant's spin, in which one molecule of the co-reactant binds to the centre, and passes a hydrogen to the leaving ligand's donor atom. No other mechanism was searched, and one may be faster. Any complex of the two reactants isn't calculated here. Where a Lewis acid meets a base such as NH3 or H2O, the barrier from their complex can be higher by 100 kJ/mol or more.", "no_result": "In 48 tries the learned potential OrbMol-v2 found no saddle point that joins these reactants and products. That doesn't show that there is none."}, "species": [{"species": "Ag(acac)", "name": "(acetylacetonato)silver", "formula": "C5H7AgO2", "spin": "singlet", "spins_tried": ["singlet", "triplet"], "starts_relaxed": {"by the learned potential": 30, "by DFT, until clearly higher": 3}, "in_PBE0-D3(BJ)": {"bonds_to_the_centre": [{"ligand": "acac", "count": 1, "binds": "by 2 of its 2 possible donor atoms", "distances_Å": {"Ag–O": [2.173, 2.174]}, "sum_of_those_bonds'_orders": 0.49, "ligand's_intrinsic_charge_e": -0.75}], "angles_degrees": {"O–Ag–O": [94]}, "centre's_charge_e": {"intrinsic": 0.75, "Bader": 0.7}, "dipole_moment_D": 1.22, "highest_filled_level_eV": -6.23, "orbital_gap_eV": 4.06, "zero_point_energy_kJ_per_mol": 293.2, "entropy_at_298_K_J_per_mol_K": 406, "strongest_harmonic_infrared_bands_[cm⁻¹,km/mol]": [[1449, 334], [1470, 63], [1506, 379], [1557, 280], [1651, 527]], "atoms_Å": "Ag 0.000 0.000 0.000; C -3.990 -0.113 1.846; C -2.805 0.293 1.007; O -1.794 -0.453 1.140; C -2.956 1.429 0.191; C -2.061 2.059 -0.694; C -2.561 3.281 -1.422; O -0.872 1.738 -0.971; H -4.850 0.540 1.713; H -3.695 -0.113 2.897; H -4.269 -1.137 1.592; H -3.927 1.899 0.255; H -1.906 4.122 -1.191; H -3.586 3.540 -1.167; H -2.489 3.105 -2.497"}}, {"species": "H2O", "name": "water", "formula": "H2O", "smiles": "O", "spin": "singlet"}, {"species": "Ag(OH)", "name": "hydroxosilver", "formula": "HAgO", "spin": "singlet", "spins_tried": ["singlet", "triplet"], "starts_relaxed": {"by the learned potential": 14, "by DFT, until clearly higher": 6}, "in_PBE0-D3(BJ)": {"bonds_to_the_centre": [{"ligand": "OH", "count": 1, "distances_Å": {"Ag–O": 2.013}, "bond_order": 0.71, "relaxed_force_constant_N_per_m": 216, "ligand's_intrinsic_charge_e": -0.61}], "centre's_charge_e": {"intrinsic": 0.61, "Bader": 0.56}, "dipole_moment_D": 4.46, "highest_filled_level_eV": -6.87, "orbital_gap_eV": 4.12, "zero_point_energy_kJ_per_mol": 30.9, "entropy_at_298_K_J_per_mol_K": 254, "strongest_harmonic_infrared_bands_[cm⁻¹,km/mol]": [[507, 38], [779, 59], [3886, 35]], "atoms_Å": "Ag 0.000 0.000 0.000; O -0.046 -1.479 1.364; H -0.371 -1.119 2.192"}}, {"species": "Hacac", "name": "acetylacetone (enol)", "formula": "C5H8O2", "smiles": "CC(=O)/C=C(/C)O", "spin": "singlet"}], "run_times": ["search over shapes, conformers and spins, with the learned potential OrbMol-v2, 4 runs (3 to 15 atoms): 13 to 66 s each on 4 vCPUs (AMD EPYC, Intel Xeon).", "PBE0-D3(BJ) relaxations and vibrations, in the DFT code (15 atoms): 357 s on 8 vCPUs (Intel Xeon).", "single points in four functionals, with PBE0's charges and bond orders, in the DFT code (15 atoms): 152 s on 8 vCPUs (AMD EPYC).", "PBE0-D3(BJ) relaxations and vibrations, in the DFT code, 3 runs (3 to 15 atoms): 7 to 192 s each on 4 vCPUs (AMD EPYC).", "single points in four functionals, with PBE0's charges and bond orders, in the DFT code, 3 runs (3 to 15 atoms): 13 to 66 s each on 4 vCPUs (AMD EPYC).", "PBE0 single points without and with spin–orbit coupling, in the DFT code, 4 runs (3 to 15 atoms): 3 to 15 s each on 4 vCPUs (AMD EPYC).", "CCSD(T) in a triple-zeta basis, and MP2 in a quadruple-zeta one, in the DFT code, 2 runs (15 atoms): 54 to 391 s each on 16 vCPUs (AMD EPYC).", "CCSD(T) in a triple-zeta basis, and MP2 in a quadruple-zeta one, in the DFT code, 2 runs (3 atoms): 3 to 9 s each on 4 vCPUs (AMD EPYC).", "search for the saddle point, with the learned potential OrbMol-v2 (18 atoms): 430 s on 4 vCPUs (Intel Xeon)."]}